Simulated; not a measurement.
{"formula": "Sr3AsN", "space_group": "Imma", "property": "refractive index and optical absorption", "method": {"name": "r²SCAN+rVV10 by independent particles, moved to HSE06's gap, without excitons, local fields, phonons or spin–orbit coupling", "program": "dft", "known_error": "In our tests on 54 crystals with direct gaps over 1.2 eV, it missed the refractive index measured below the gap by 3% on average, while Abbe numbers were about a quarter too high, and absorption near the edge was often only half the measured."}, "notes": ["The onsets share the error of HSE06's gap. In our tests on 150 semiconductors to which it gave 1 to 4 eV, HSE06 missed the measured gap by 0.3 eV on average, and was up to about 1 eV too narrow in ionic ones."], "caution": "Some of these results are doubtful; see the notes after them.", "structure": {"cell": {"a": 7.136, "b": 10.107, "c": 7.205}, "sites": [["Sr", "4e", 0, 0.25, 0.0685], ["Sr", "8g", 0.25, 0.5366, 0.25], ["As", "4e", 0, 0.25, 0.5055], ["N", "4a", 0, 0, 0]], "relaxed_in": "r²SCAN+rVV10", "starting_structure": "a calculated one from the Alexandria database"}, "values": {"refractive_index_at_long_wavelengths": 2.59, "electronic_permittivity": 6.7, "refractive_index_at_589_nm": 2.93, "birefringence_at_long_wavelengths": 0.018, "birefringence_at_589_nm": 0.003, "abbe_number": null, "onset_of_direct_absorption_at_1_per_μm_eV": 1.78, "onset_above_band_gap_eV": 0.3, "onset_of_direct_absorption_at_10_per_μm_eV": 2.68, "direct_absorption_at_589_nm_per_μm": 2.8, "efficiency_of_an_ideal_solar_cell_0.5_μm_thick_by_direct_absorption_percent": 24.3}, "ground_state": {"method": "r²SCAN+rVV10", "program": "dft", "energy_above_hull_meV_per_atom": 9, "magnetic_order": "none"}, "notes_on_the_results": {"notes": ["Every transition is moved up by 0.52 eV, which makes the least direct gap 1.48 eV, as in HSE06. That is also its band gap.", "The transition across r²SCAN+rVV10's least direct gap, at Γ, is weak: its Kane energy 2|p|²/m is 0.16 eV, as a mean over polarisations (0.04 along a, 0.00 along b and 0.43 along c). That is summed over the 2 transitions within about 0.03 eV of the lowest. The first transition at that point whose mean Kane energy is 1 eV or more lies 0.31 eV higher.", "Some polarisation reaches 1 per μm at 1.60 eV, and at 1.83 eV all of them do, a spread of 0.23 eV. By axis, it is first reached at 1.60 eV along a, 1.83 eV along b and 1.76 eV along c.", "Up to 8 eV, the mean ε₂, smoothed by 0.1 eV, has a peak of 11 at 4.8 eV.", "Light of 589 nm lies above the direct gap, so the index there is the real part of a complex one, which we haven't tested and which can change fast with the wavelength. The mean index rises by 0.3315 from 656 to 486 nm, for an Abbe number of 5.8, which doesn't count, since the crystal absorbs at or near those wavelengths.", "Sunlight (AM1.5G) offers 29.8 mA/cm² above the band gap of 1.48 eV, of which a film 500 nm thick on a mirror, with no reflection at its front, absorbs 22.5. With only the radiative loss of a perfect absorber with that gap, a film's efficiency would be 24.3%.", "The remaining notes are on the crystal's structure and ground state.", "The crystal lies 9 meV per atom above another structure of this formula, one built by analogy with a form of Ca₃AsN, in space group Pnma.", "At its size, the gap in r²SCAN+rVV10 is typically 20 to 40% too narrow, by our tests, and can be under half the real one."]}, "run_times": {"this_property": ["HSE06 single point (10 atoms, 4×4×4 k-mesh): 14 s on 16 vCPUs (AMD EPYC).", "r²SCAN+rVV10 single point with independent-particle optics (10 atoms, 5×5×5 k-mesh, 128 bands, k·p interpolation between the k-points): 56 s on 4 vCPUs (AMD EPYC).", "r²SCAN+rVV10 single point with independent-particle optics (10 atoms, 5×5×5 k-mesh, 1 k-point for the optics, 46 empty bands): 26 s on 4 vCPUs (AMD EPYC).", "Together these used 9.2 vCPU-minutes."]}}